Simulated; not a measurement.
{"formula": "SnS", "space_group": "Cmcm", "property": "point defect", "of": {"defect": "Er on Sn's site"}, "method": {"name": "HSE06 supercell at one k-point, with the atoms held where r²SCAN+rVV10 left them after a search in PBEsol, and corrected for its size, with the 4f electrons of Er held in the core, as many as Er³⁺ has", "program": "VASP 6.6.1, with our DFT code for the band gap and the permittivities, and pydefect 0.10.1 for the correction", "known_error": "This sort of defect wasn't checked systematically, but donors' levels deeper than 0.1 eV were 0.3 eV from measured ones on average, and anion vacancies' 0.5 eV; any level at which the 4f shell of Er gains or loses an electron is missing, and so is any charge that needs one."}, "notes": ["Charges from +1 to −1 were calculated, in a supercell of 48 atoms whose images lie 11.6 Å apart. There, at one mean-value k-point, away from Γ, VASP relaxed eight defect structures with PBEsol, and then, with r²SCAN+rVV10, the best at each charge that the defect held. A relaxation stops, often at its first step in the second functional, once it is predicted to gain under 4 meV more in the first or 8 meV in the second, and that gain is counted. One that runs out of steps may have up to 50 meV left. The size correction (after Kumagai and Oba) uses a static permittivity taken as 20 to over 200 by axis. In our DFT code's perturbation theory with r²SCAN a polar vibration is imaginary, at 97i cm⁻¹, so the crystal has no static permittivity of its own, and that vibration is taken as real and very soft.", "Only the nearest neighbours are listed, so longer bonds may be left out.", "A shallow level's depth isn't the hybrid's own, since the model takes its mass and permittivity from the study in r²SCAN.", "The remaining notes are on the crystal's structure and ground state.", "A real form can lie above another if it is made at high pressure or temperature. DFT can also misrank two forms, as r²SCAN puts rutile above anatase, and hcp Co above bcc."], "caution": "Some of these results are doubtful; see the notes after them.", "values": {"host_band_gap_eV": 0.56, "stable_charges": [1, 0], "transition_levels": [{"charges": "+1/0", "above_valence_band_eV": 0.56, "below_conduction_band_eV": 0.0, "kind": "shallow donor"}]}, "structure": {"cell": {"a": 4.062, "b": 11.565, "c": 4.063}, "sites": [["Sn", "4c", 0, 0.1251, 0.25], ["S", "4c", 0, 0.3476, 0.25]], "relaxed_in": "r²SCAN+rVV10", "starting_structure": "a calculated one from the Materials Project"}, "ground_state": {"method": "r²SCAN+rVV10", "program": "our DFT code", "energy_above_hull_meV_per_atom": 23, "magnetic_order": "none"}, "notes_on_the_results": {"notes": ["By its imaginary polar vibration the perfect crystal would distort at 0 K, and these numbers are for the undistorted form.", "VASP then ran HSE06 on two of the defect's structures and on the perfect cell, with the atoms held. Those are the states that were stable in r²SCAN or might become so, and the hybrid hasn't tested any other charge. The valence-band top is the perfect cell's highest level, moved by r²SCAN's step from its k-point to the true top, and the gap of 0.6 eV is HSE06's by our DFT code. These values leave out spin–orbit coupling, which narrows the ground state's gap by 0.02 eV.", "As the Fermi level rises through the gap, the defect's charge goes from +1 to 0. (+1/0) is shallow: no deeper state of its electron was found, and a hydrogen-like model with a calculated band mass of 0.22 free-electron masses binds it by under 0.01 eV. No negative state was found to be stable in the gap.", "Counting from the valence-band top, the study from r²SCAN+rVV10's energies, in the same gap, has (+1/0) shallow, under 0.01 eV from the conduction-band bottom by a hydrogen-like model.", "At a charge of +1, it has 5 S at 2.59 to 2.76 Å, where Sn had 5 S at 2.57 to 2.89 Å, and lies 0.4 Å off the site.", "In HSE06 some of the charge is in a band at a charge of 0, so that state is left out.", "The 4f electrons of Er are held in the core, so any band edge, level or trapping that they would bring is left out. At a charge of −1 the extra electrons spread widely from each of the search's usual starting structures that settled in PBEsol, whose conduction band lies too low. So four distorted starting structures were relaxed again at a k-point where that band lies 0.50 eV higher. None gave a settled structure with those electrons localised in the gap. A DX centre isn't ruled out.", "These further numbers aren't settled. A state at a charge of 0 isn't counted, since some of the charge is in a band. If it is counted, then by HSE06's own states, at +1 and 0, (+1/0) lies 0.57 eV inside the conduction band. The energy of so spread an electron depends on the cell. At its one k-point, the perfect crystal's lowest empty level lies 0.75 eV above the conduction-band bottom, and the electron gains up to 0.11 eV by exchange with itself.", "The remaining notes are on the crystal's structure and ground state.", "The crystal lies 23 meV per atom above another structure of this formula, a measured one (COD 8104281) in space group Pnma.", "In r²SCAN+rVV10, a gap as narrow as this crystal's is often half the real one, or less."]}, "run_times": {"this_property": ["Our DFT code, r²SCAN single point, 2 runs (4 atoms): 3 s (120 k-points) and 7 s (400 k-points) on 4 vCPUs (AMD EPYC).", "Our DFT code, r²SCAN single point with band energies, 5 runs (4 atoms): from 5 s (240 k-points, bands at 10 k-points) to 8 s (240 k-points, bands at 239 k-points) on 4 vCPUs (AMD EPYC), summing to 30 s.", "Our DFT code, HSE06 single point with band energies (4 atoms, 300 k-points, bands at 5 k-points): 54 s on 16 vCPUs (Intel Xeon).", "Our DFT code, r²SCAN DFPT Γ-point phonons, permittivity and Born charges with their ground state (4 atoms, 240 k-points, 750-point k-mesh for the density and further k-points of its own for the field's response): 36 s on 16 vCPUs (AMD EPYC).", "pydefect, finite-size charge corrections, 8 runs: 2 to 3 s each on 4 vCPUs (AMD EPYC), summing to 23 s.", "Its runs, timed or not, include those on the perfect crystal, and the semilocal search for the defect's structures."]}}